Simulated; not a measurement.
{"formula": "Cu2CoSnS4", "space_group": "I-42m", "property": "relaxed structure and ground state", "method": {"name": "OFR2", "program": "VASP 6.6.1", "in_general": "The crystal is relaxed with density functional theory in VASP, a plane-wave PAW code, using OFR2, a meta-GGA functional that takes the density's Laplacian in place of the orbitals' kinetic energy, with spin. DFT starts from a learned potential's guess (PET-MAD or PET-OMat) where that lies near the starting structure, and from the starting structure too where the guess goes far. A few collinear magnetic orders are tried wherever a moment survives, and the relaxation keeps the starting symmetry unless such an order lowers it. All this is at 0 K, for perfectly ordered crystals, without zero-point energy, spin–orbit coupling, a Hubbard U or long-range dispersion forces. VASP gives the energies, forces and stresses, and our own optimiser moves the atoms and the cell, with the stress corrected for the finite cutoff. In our tests 14 of 17 magnets with up to four atoms gave a result, for 4 to 38 core-hours each, and most larger ones hadn't after three hours on 16 CPUs. Its stress missed its energy's slope by enough to move the volumes of elemental H, Mn and Fe by 4 to 5%, and its forces on Zr were noisy by up to 0.08 eV/Å. Two elements that it doesn't take here converged in it to energies that seem too low by over 0.1 eV per atom, and a compound could do the same.", "caveats": ["In our tests this functional took one or more elements, which it isn't run on, to energies that seem too low by over 0.1 eV per atom. A compound could do the same."]}, "caution": "Some of these results are doubtful; see the notes after them.", "values": {"volume_Å3_per_atom": 18.97, "density_g_per_cm3": 4.74, "formation_energy_eV_per_atom": -0.389, "band_gap_eV": 0.37, "least_direct_gap_eV": 0.45, "magnetic_order": "antiferromagnetic", "net_spin_moment_μB_per_formula_unit": 0.0, "largest_atomic_spin_moment_μB": 2.06}, "structure": {"cell": {"a": 5.348, "c": 10.614}, "sites": [["Cu", "4d", 0, 0.5, 0.25], ["Co", "2a", 0, 0, 0], ["Sn", "2b", 0, 0, 0.5], ["S", "8i", 0.2333, 0.2333, 0.132]], "relaxed_in": "OFR2", "starting_structure": "a measured one from the Crystallography Open Database", "before_relaxation": {"space_group": "I-42m", "cell": {"a": 5.396, "c": 10.789}, "sites": [["Cu", "4d", 0, 0.5, 0.25], ["Co", "2a", 0, 0, 0], ["Sn", "2b", 0, 0, 0.5], ["S", "8i", 0.2421, 0.2421, 0.1332]]}}, "measured": ["Measured at an unlisted temperature: a = 5.396 Å and c = 10.789 Å (Gulay et al., Journal of Alloys and Compounds 377, 306, 2004; COD 1533607). The relaxed volume is 3.4% smaller. In the measured cell, the relaxed fractional coordinates put every atom within 0.07 Å of its measured place."], "notes_on_the_results": {"notes": ["Relaxed Cu₂CoSnS₄: space group I-42m, 8 atoms in the primitive cell, 18.97 Å³ per atom, 4.74 g/cm³", "Neighbours: Cu has 4 S at 2.27 Å [CuS₄ tetrahedron]. Co has 4 S at 2.25 Å [CoS₄ tetrahedron, angles 103 to 113°]. Sn has 4 S at 2.46 Å [SnS₄ tetrahedron]. S has 1 Co at 2.25 Å, 2 Cu at 2.27 Å and 1 Sn at 2.46 Å. The shortest Cu–Co distance is 3.77 Å, Cu–Sn 3.77 Å, Cu–Cu 3.78 Å and Co–Sn 3.78 Å.", "Formation energy: −0.389 eV per atom, from fcc Cu (space group Fm-3m), ferromagnetic hcp Co (space group P6_3/mmc), grey Sn (space group Fd-3m) and orthorhombic S₈ (space group Fddd).", "Magnetism: antiferromagnetic, with no net moment. Spins are opposed in half of the Co–Co pairs at 5.35 Å and in half at 6.52 Å. The spins form alternating (101) layers, 4.8 Å apart. The moments within atomic spheres, whose radii are about 0.4 of each atom's shortest bond and so grow with it, are Cu ±0.04, Co ±2.06, S ±0.05 μB.", "This is the lowest state found from five collinear starts. On the structure relaxed from parallel spins, rougher runs with fewer k-points give the states these energies in meV per Co, by the share of Co–Co pairs that are opposed: this order (half at 5.35 Å and half at 6.52 Å), −48; none at 5.35 Å and all at 6.52 Å, −37; all at 5.35 Å and half at 6.52 Å, −30; parallel, 0. With each relaxed and with the full k-points, this state lies 48 meV per Co below parallel spins. The list leaves out the state without moments, which lies at +864. In the list, the state at 0 is a metal.", "By our own fit to the orders' energies, the couplings compete. So a non-collinear order, which this search leaves out, may be lower.", "Band gap (OFR2): 0.37 eV, indirect. The least direct gap is 0.45 eV. That is in the zone of the magnetic cell, which is twice as large as the crystal's primitive cell and folds its bands."], "on_the_method": {"caveats": ["By our own fit to the orders' energies, the couplings compete. So a non-collinear order, which this search leaves out, may be lower."]}}, "run_times": {"this_calculation": ["VASP, OFR2 single point, 7 runs (light settings): from 93 s (8 atoms, 147 k-points) to 15 min (16 atoms, 72 k-points, spin-polarised) on 4 vCPUs (AMD EPYC), summing to 42 min.", "VASP, OFR2 single point, 5 runs (spin-polarised): from 2.7 min (8 atoms, 288 k-points) to 5.9 min (16 atoms, 81 k-points) on 16 vCPUs, summing to 23 min.", "The learned potential PET-OMat, finite-difference Hessian to precondition DFT's relaxation, 2 runs: 10 s (16 atoms) and 11 s (8 atoms) on 4 vCPUs (AMD EPYC).", "VASP, OFR2 relaxation (8 atoms, 147 k-points, spin-polarised, 4 steps): 6.9 min on 16 vCPUs (AMD EPYC).", "VASP, OFR2 relaxation (16 atoms, 50 k-points, spin-polarised, 3 steps): 10 min on 32 vCPUs (AMD EPYC).", "VASP, OFR2 single point with band energies (16 atoms, 81 k-points, bands at 182 k-points, spin-polarised): 17 min on 32 vCPUs (AMD EPYC).", "Together these used 25 vCPU-hours."]}}